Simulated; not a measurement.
{"formula": "Sr5(AsO4)3Cl", "space_group": "P6_3/m", "property": "band gap", "method": {"name": "HSE06, without phonons or spin–orbit coupling, but for the values that name the coupling", "program": "dft", "known_error": "In our tests on crystals other than halides to which it gave 4 to 6 eV, HSE06 missed 14 measured band gaps by 0.4 eV on average, nearly always too narrow, and 28 edges of absorption by as much, either way."}, "structure": {"cell": {"a": 10.23, "c": 7.267}, "sites": [["Sr", "4f", "1/3", "2/3", 0.0023], ["Sr", "6h", 0.2519, 0.0001, 0.25], ["As", "6h", 0.4078, 0.3745, 0.25], ["O", "6h", 0.1554, 0.6658, 0.25], ["O", "6h", 0.5285, 0.1279, 0.25], ["O", "12i", 0.0948, 0.3552, 0.5638], ["Cl", "2b", 0, 0, 0]], "relaxed_in": "r²SCAN", "starting_structure": "a calculated one from the Materials Project"}, "values": {"band_gap_eV": 5.96, "gap_type": "indirect", "valence_top_at": "M", "conduction_bottom_at": "Γ", "least_direct_gap_eV": 6.05, "least_direct_gap_at": "Γ", "band_gap_with_spin_orbit_eV": 5.96}, "ground_state": {"method": "r²SCAN", "program": "dft", "energy_above_hull_meV_per_atom": 0, "band_gap_eV": 4.87, "magnetic_order": "none"}, "notes_on_the_results": {"notes": ["Spin–orbit coupling doesn't change the gap in r²SCAN on this structure, and so is taken not to change HSE06's."]}, "run_times": {"this_property": ["HSE06 single point with band energies (42 atoms, 12 k-points, bands at 4 k-points): 50 s on 16 vCPUs (AMD EPYC).", "r²SCAN+SOC single point with band energies (42 atoms, 36 k-points, with a search for the band edges over many further k-points): 37 s on 16 vCPUs (AMD EPYC).", "Together these used 23 vCPU-minutes.", "Of these, the runs added for a study of the band edges with spin–orbit coupling (methods run: r²SCAN+SOC) used 9.9 vCPU-minutes.", "A calculation may also rest on runs that weren't added for it."]}}